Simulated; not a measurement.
{"formula": "Ba4Bi2O", "space_group": "P2_1/m", "property": "band gap", "method": {"name": "HSE06, without phonons or spin–orbit coupling, but for the values that name the coupling", "program": "dft", "known_error": "In our tests on 56 compounds of Tl, Pb or Bi, HSE06 without spin–orbit coupling missed the measured gap by 0.5 eV on average, and was usually too wide."}, "notes": ["The change that spin–orbit coupling makes to the gap is from HSE06 made self-consistent with it.", "The gap with the coupling is the one to compare with measurement.", "In our tests on 16 gaps under 4 eV, HSE06 with the coupling was 0.2 eV narrower than measured on average, and it can be 1 eV narrower in an ionic crystal.", "The remaining notes are on the crystal's structure and ground state.", "The ground state's two gaps alone don't show whether spin–orbit coupling has inverted the bands."], "caution": "Some of these results are doubtful; see the notes after them.", "values": {"band_gap_eV": 1.08, "gap_type": "direct", "valence_top_at": "Γ", "conduction_bottom_at": "Γ", "least_direct_gap_eV": 1.08, "band_gap_with_spin_orbit_eV": 0.61, "least_direct_gap_with_spin_orbit_eV": 0.61}, "structure": {"cell": {"a": 7.297, "b": 7.651, "c": 10.478, "beta": 111.38}, "sites": [["Ba", "2e", 0.0863, 0.25, 0.3512], ["Ba", "2e", 0.1312, 0.25, 0.9513], ["Ba", "4f", 0.4808, 0.5025, 0.731], ["Bi", "2e", 0.7009, 0.25, 0.0391], ["Bi", "2e", 0.8061, 0.25, 0.5858], ["O", "2e", 0.2983, 0.25, 0.2117]], "relaxed_in": "r²SCAN+rVV10", "starting_structure": "a calculated one from the Alexandria database"}, "ground_state": {"method": "r²SCAN+rVV10", "program": "dft", "energy_above_hull_meV_per_atom": 51, "band_gap_eV": 0.98, "band_gap_with_spin_orbit_eV": 0.58, "magnetic_order": "none"}, "notes_on_the_results": {"notes": ["In so narrow a gap the coupling may have inverted the bands, which this calculation doesn't check.", "The remaining notes are on the crystal's structure and ground state.", "The crystal lies 51 meV per atom above another structure of this formula, one from the Materials Project in space group I4mm."]}, "run_times": {"this_property": ["HSE06 single point with band energies (14 atoms, 30 k-points, bands at 6 k-points): 32 s on 32 vCPUs (AMD EPYC).", "HSE06 single point with band energies, 2 runs (14 atoms, bands at 6 k-points): 25 s (12 k-points) and 35 s (18 k-points) on 16 vCPUs (AMD EPYC).", "HSE06+SOC single point (14 atoms, 18 k-points): 2.1 min on 16 vCPUs (AMD EPYC).", "Together these used 66 vCPU-minutes."]}}